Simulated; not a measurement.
{"formula": "CsRbPtH2", "space_group": "R3m", "property": "refractive index and optical absorption", "method": {"name": "r²SCAN with spin–orbit coupling, by independent particles, with the shift that would give HSE06's gap without the coupling, and without excitons, local fields or phonons", "program": "dft", "known_error": "In our tests it missed 15 measured gaps of compounds of Tl, Pb or Bi by 0.4 eV on average, mostly too low, and eight refractive indices were 4% too high."}, "notes": ["Each transition is smeared by 0.1 eV, which limits how well an onset is placed.", "The onsets share the error of HSE06's gap. In our tests on nine compounds of Pd, Pt or Ir without moments, none an oxide, fluoride or chloride, HSE06 missed the measured gap by 0.3 eV on average, either way.", "The remaining notes are on the crystal's structure and ground state.", "The gap in r²SCAN+rVV10 is typically 20 to 30% too narrow, by our tests.", "With spin–orbit coupling a gap in r²SCAN+rVV10 is usually too narrow, so it needn't be nearer the real one than the gap without."], "values": {"refractive_index_at_long_wavelengths": 1.91, "electronic_permittivity": 3.65, "refractive_index_at_589_nm": 2.04, "refractive_index_at_589_nm_by_polarisation": {"across c": 2.09, "along c": 1.91}, "birefringence_at_long_wavelengths": 0.111, "birefringence_at_589_nm": 0.184, "abbe_number": 7.9, "onset_of_direct_absorption_at_1_per_μm_eV": 2.91, "onset_above_band_gap_eV": 0.14, "onset_of_direct_absorption_at_10_per_μm_eV": 3.29, "direct_absorption_at_589_nm_per_μm": 0, "efficiency_of_an_ideal_solar_cell_0.5_μm_thick_by_direct_absorption_percent": 5.2}, "structure": {"cell": {"a": 5.33, "c": 17.868}, "sites": [["Cs", "3a", 0, 0, 0], ["Rb", "3a", 0, 0, 0.4905], ["Pt", "3a", 0, 0, 0.7427], ["H", "3a", 0, 0, 0.6494], ["H", "3a", 0, 0, 0.8348]], "relaxed_in": "r²SCAN+rVV10", "starting_structure": "a calculated one from the Open Quantum Materials Database"}, "ground_state": {"method": "r²SCAN+rVV10", "program": "dft", "energy_above_hull_meV_per_atom": 24, "magnetic_order": "none"}, "notes_on_the_results": {"notes": ["Every transition is moved up by 0.69 eV, which without the coupling would make the least direct gap 3.37 eV, as in HSE06. The coupling narrows r²SCAN's least direct gap by 0.46 eV, to 2.22 eV, which the shift makes 2.91 eV. It narrows r²SCAN's band gap by 0.46 eV, and the same change turns the 3.23 eV in HSE06 into 2.77 eV.", "Some polarisation reaches 1 per μm at 2.91 eV, and at 3.13 eV all of them do, a spread of 0.22 eV. By axis, it is first reached at 2.91 eV across c and 3.13 eV along c.", "Up to 10 eV, the mean ε₂, smoothed by 0.1 eV, has peaks of 3.4 at 3.6 eV, 4.3 at 4.9 eV and 3.2 at 7.3 eV.", "Sunlight (AM1.5G) offers 3.3 mA/cm² above the band gap of 2.77 eV, of which a film 500 nm thick on a mirror, with no reflection at its front, absorbs 2.3 by direct transitions. With only the radiative loss of a perfect absorber with that gap, a film's efficiency would be 5.2%.", "Without the coupling, by the same functional and shift, absorption would reach 1 per μm at 3.37 eV, which is 0.14 eV above its band gap of 3.23 eV; the spread between polarisations would be 0.27 eV; the index at 589 nm would be 2.00; the Abbe number would be 10.1; a film's efficiency would be 1.8%.", "HSE06's own gap with the coupling is 3.01 eV, where this spectrum takes 2.77."]}, "run_times": {"this_property": ["r²SCAN single point, 2 runs (5 atoms): 4 s (108 k-points) and 7 s (245 k-points) on 4 vCPUs (AMD EPYC).", "r²SCAN single point with band energies, 3 runs (5 atoms, 108 k-points): from 7 s (bands at 34 k-points) to 8 s (bands at 38 k-points) on 4 vCPUs (AMD EPYC), summing to 23 s.", "HSE06 single point with band energies, 2 runs (5 atoms, 108 k-points): 8 s (bands at 1 k-point) and 10 s (bands at 3 k-points) on 16 vCPUs (AMD EPYC).", "r²SCAN+SOC single point with band energies (5 atoms, 108 k-points, with a search for the band edges over many further k-points): 4 s on 16 vCPUs (AMD EPYC).", "r²SCAN+SOC single point with independent-particle optics (5 atoms, 128 k-points, 16,000-point k-mesh for the optics, 102 bands): 3.6 min on 16 vCPUs (AMD EPYC).", "r²SCAN single point with independent-particle optics (5 atoms, 128 k-points, 16,000-point k-mesh for the optics, 51 bands): 43 s on 16 vCPUs (AMD EPYC).", "r²SCAN single point with independent-particle optics (5 atoms, 128 k-points, 51 bands, k·p interpolation between the k-points): 24 s on 4 vCPUs (Intel Xeon).", "Together these used 79 vCPU-minutes."]}}